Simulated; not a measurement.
{"formula": "Ca3Rh2Pt2Ge4", "space_group": "Immm", "property": "optical response and colour of a metal", "method": {"name": "r²SCAN", "program": "dft", "known_error": "In our tests on 21 metals, its reflectance near 633 nm missed the measured one by 4 percentage points in the median, but by 19 to 28 in copper, TiN and AuAl₂, and in an earlier test by 38 in VN."}, "notes": ["The spectrum is that of independent particles, without local fields or spin–orbit coupling. The free electrons' damping isn't calculated, but taken as 0.1 eV. The transitions between bands are smeared by 0.1 eV, and their lifetimes, which would smooth peaks and dips, are left out.", "A reflectance is a flat surface's at normal incidence, and the colour is that of its mirror reflection in daylight. They and ε are means over polarisations. The film is free-standing and has that mean ε, and the sunlight is AM1.5G. The sphere is far smaller than the wavelength, and a value for a range is a mean over photon energy.", "The lowest plasmon is taken as the first energy at which ε₁ rises through zero with an ε₂ under 2, or under 5 if that zero is sharp. The strongest peak of energy loss can lie far higher. Over 8 eV ε₁ often grazes zero, so the plasmon can be many eV wide, and another zero could have counted. Its energy hasn't been tested against measurement."], "values": {"unscreened_plasma_energy_of_free_electrons_eV": 3.16, "least_unscreened_plasma_energy_over_polarisations_eV": 2.43, "polarisation_of_plasmon_and_onset": "along b", "lowest_plasmon_eV": 15.16, "interband_onset_eV": null, "reflectance_percent": {"450 nm": 51, "550 nm": 55, "633 nm": 56, "650 nm": 56}, "permittivity_at_633_nm": {"ε1": -3.8, "ε2": 15}, "interband_ε2": {"0.5 eV": 64, "0.75 eV": 37, "1 eV": 27, "1.25 eV": 28, "1.5 eV": 24, "2 eV": 15, "3 eV": 8.7, "5 eV": 5.6}, "plasmonic_quality_−ε1/ε2_at_633_nm": 0.24, "colour_CIELAB": {"L*": 79, "a*": -1, "b*": 4, "C*": 4}, "sunlight_absorbed_by_an_opaque_piece_percent": 44, "daylight_through_a_10_nm_film_percent": 33, "width_of_hyperbolic_range_eV": 0.0, "absorption_of_a_small_sphere_in_water_um2_per_um3": {"400 to 700 nm": 21, "700 to 1350 nm": 5.8}, "mean_interband_ε2_from_800_to_2500_nm": 34}, "structure": {"cell": {"a": 4.173, "b": 4.193, "c": 24.783}, "sites": [["Ca", "2a", 0, 0, 0], ["Ca", "4j", 0.5, 0, 0.3546], ["Rh", "4i", 0, 0, 0.2494], ["Pt", "4j", 0.5, 0, 0.0991], ["Ge", "4i", 0, 0, 0.4512], ["Ge", "4j", 0.5, 0, 0.1983]], "relaxed_in": "r²SCAN", "starting_structure": "a guess, made by putting other elements into another crystal's structure, and relaxing or resizing it with learned potentials"}, "ground_state": {"method": "r²SCAN", "program": "dft", "energy_above_hull_meV_per_atom": 0, "magnetic_order": "none"}, "notes_on_the_results": {"notes": ["The free electrons' plasma energy is 3.16 eV (3.0 along a, 3.9 along b and 2.4 along c). The plasmon is given for light polarised along b, where the crystal conducts best. That polarisation's ε₁ first rises through zero at 1.08 eV, but with an ε₂ of 24 that is too damped to count as a plasmon. The lowest zero that is sharp, or has little loss, is the plasmon at 15.16 eV.", "For light polarised along b, the ε₂ of the transitions between bands is already over 1 at 0.3 eV, the lowest energy that is looked at, so no onset is given. A clear window, in which it stays under 1 just above the plasmon, is looked for only where the plasmon lies under 5 eV.", "At 633 nm, by axis, ε is 6.8 + 9.8i along a, −3.6 + 23i along b and −14 + 14i along c. Depending on the polarisation, it reflects 36% along a, 59% along b and 73% along c, a contrast of 37 points.", "The absorption of a small sphere of it in water has no strong, clear peak between 0.5 and 5 eV, but rises to 63 μm² per μm³ by 5 eV. The sphere's plasmon needs ε₁ near −3.5 and a small ε₂.", "From 0.97 eV to 4.16 eV, ε₁ is negative for one polarisation and positive for another, and that is the widest of several such stretches. But to count as hyperbolic it has to be larger in size than ε₂ in both, and no such range is 0.05 eV wide. Within that stretch it comes nearest at 2.00 eV, where ε is 6.9 + 9.9i along a, −4.4 + 22i along b and −13 + 13i along c."]}, "run_times": {"this_property": ["r²SCAN single point with independent-particle optics (11 atoms, 288 k-points, 178 bands, k·p interpolation between the k-points): 1.8 min on 4 vCPUs (AMD EPYC)."]}}